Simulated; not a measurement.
{"what": "Modifying a surface, as before an etch: added HF, on bare monoclinic HfO₂(-111)", "coverage": "9 HF molecules in the cell, which is 6.9 per nm², or 3 for each (1×1) cell of the unreconstructed face", "series": "The coverage changes, through 1, 2, 4, 7, 9 and 14 in the cell.", "method": "Plane-wave PAW DFT in our DFT code, with a smooth cutoff centred on 570 eV, a Γ-centred 2×2 mesh, a dipole correction, and Gaussian smearing of 0.02 eV, extrapolated to zero. Slabs and gases were relaxed in r²SCAN+rVV10. RPBE, rev-vdW-DF2 and HSE06 are single points on the r²SCAN+rVV10 structures and lattice, and of those only rev-vdW-DF2 has dispersion. The cell keeps the untreated lattice, so a modified layer can be strained. Energies have no zero-point, thermal or spin–orbit terms, and none is a barrier. Each slab's energy had a search for lower electronic states, spin-polarised ones included (a lighter one in HSE06). Each gas is the lowest of a few shapes, in each functional's own lowest spin, which needn't be the measured ground state.", "starting_surface": "Hf₃₆O₇₂, over 131.0 Å². The slab was cut from the bulk crystal, with 3 trilayers, of which the lowest is held. Its back is bare and relaxed.", "search": "Basin hopping with short anneals, on the learned potentials PET-MAD-XS and PET-MAD-S (1.6), which have no spin, tried 23,469 structures, with the added atoms on the surface, in its bonds and beneath it. From the lowest, 200 more were tried on another learned potential. The lowest structures on like materials, at a neighbouring coverage (after a further search) and with other added elements were also tried here, first on a learned potential. The surface's own atoms could move, but none was added or lost. A structure didn't count if a molecule had come off (but for a hydride that hydrogen bonds hold), if two like added atoms had bonded, if one lay among the held atoms, or if it stood over 6 Å above the starting top. DFT calculated 20 of them and relaxed 10, with PET-MAD-S choosing the optimiser's steps. The lowest in this cell needn't be the real surface's form, nor one that it can reach.", "known_errors": "This surface's values haven't been checked against measurements. On elemental metals, r²SCAN+rVV10 overbound 14 measured adatoms by a mean 12% of their bonds (0.41 eV), and RPBE erred by 5%. Against nine measured enthalpies of reactions among main-group gases, the bare electronic energies were off by a mean 2% (0.16 eV) in r²SCAN+rVV10, 8% in RPBE, 5% in rev-vdW-DF2 and 2% in HSE06. Against four of tungsten's fluorides, which also lack spin–orbit coupling, r²SCAN+rVV10 overbound by a mean 7% (0.9 eV). Removal energies haven't been checked against measurements, and aren't etch rates. They can jump by several eV between coverages, with how well the hole heals. Of about 1,600 whose remaining atoms another calculation also reached, a fifth were over 10% lower with the rest in its lowest known form. RPBE's removal energies can be far below the others'. In one test each on Si, TiN and HfO₂, relaxing the slabs in RPBE at its own volume raised them by 1, 5 and 19% (up to 0.65 eV), which closed under a fifth of that difference. A second search, twice as hard and from another seed, ended over 0.05 eV a cell above or below the first in 3 of 78 plain overlayers, and in 33 of 76 rebuilt layers. Those 33 differed by a median 3% of the mean reaction energy (0.04 eV), and four by over 10%. On the same structures and one k-point, VASP differed from our DFT code by a mean 0.7% in both 173 reaction energies (0.01 eV) and 100 removal energies (0.03 eV). Lower structures can still have been missed. A rebuilt layer's shift of levels depends on the structure that its search ended in, which all the methods share. In 76 such layers a second search moved it by a mean 22% (0.24 eV) in r²SCAN+rVV10, and by up to 2 eV, with a change of sign. It moved 78 plain overlayers' shifts by a mean 4%, and seven of those by 0.05 to 0.5 eV.", "lowest_structure_in_r²SCAN+rVV10": "Back bonds broken in the cell: 6. Added atoms that lie beneath a neighbour, other than H on N, O or a halogen: 0. Still whole: 0 of the 9 HF. New bonds among the surface's own atoms: 3 Hf–O. Formed, and still on the surface: 3 H₂O (3 bonded to an atom of the surface).", "reaction_energies_eV (negative is downhill)": [{"reaction": "HF(g) → HF(surface, split or whole)", "mean_from_the_starting_surface": {"r²SCAN+rVV10": -1.9, "RPBE": -1.22, "rev-vdW-DF2": -1.65, "HSE06": -1.62}, "methods_on_its_sign": "they agree", "mean_from_7_to_9_in_the_cell": {"r²SCAN+rVV10": -1.65, "RPBE": -0.95, "rev-vdW-DF2": -1.37, "HSE06": -1.39}}], "taking_off_an_atom": {"about": "The energy to take one atom of the surface into the gas, alone or with ligands from within 5 Å. PET-MAD-S ranked up to 12 unlike atoms that have enough within that reach, mostly with only their own and the nearest others, and DFT relaxed what the easiest of those left behind. That had no further search, so each value is an upper bound on its reaction's energy in this cell. A lone atom was taken from a modified site. Bonds and moves are net changes, since a like atom can drop into the hole. Only these products were tried.", "from_this_surface": [{"leaves_as": "HfF₄(g)", "its_unpaired_electrons_in_r²SCAN+rVV10": 0, "energy_eV": {"r²SCAN+rVV10": 7.0, "RPBE": 3.42, "rev-vdW-DF2": 5.82, "HSE06": 5.64}, "methods_on_the_sign": "they agree", "bonds_cut": {"Hf–F": 4, "Hf–O": 7}, "its_ligands": "It had none of its 4 ligands, and took 4 from other atoms.", "atoms_tried": 4, "largest_move_of_the_rest_Å": 1.5}, {"leaves_as": "H₂O(g)", "its_unpaired_electrons_in_r²SCAN+rVV10": 0, "energy_eV": {"r²SCAN+rVV10": 1.55, "RPBE": 0.81, "rev-vdW-DF2": 1.37, "HSE06": 1.24}, "methods_on_the_sign": "they agree", "bonds_cut": {"Hf–O": 1}, "its_ligands": "It had 2 of its 2 ligands already.", "atoms_tried": 7, "largest_move_of_the_rest_Å": 0.2}]}, "the_modified_layer": {"about": "All in r²SCAN+rVV10, as means over each group. For the surface's own atoms, two numbers are the values before and after the modification. Bonds are judged by distance. A back bond joins two of the starting surface's atoms, other than H and terminal groups, and counts as broken once it's 25% longer or another atom has gone into it. ICOHP (more negative for a stronger covalent bond, and not a bond energy) and the bond order ICOBI come from our DFT code's own, still provisional projection, and compare only between bonds of the same elements. Bader's charges are left out where their basins are in doubt. Löwdin's depend on the projection, and show only trends.", "added_atoms": [{"atoms": "6 F, bonded to 1 Hf", "height_over_those_Å": 1.96, "Bader_charge_e": -0.75, "Löwdin_charge_e": -0.49, "F–Hf": {"length_Å": 1.97, "ICOHP_eV": -6.1, "ICOBI": 0.69}}, {"atoms": "3 F, bonded to 2 Hf", "height_over_those_Å": 1.18, "Bader_charge_e": -0.76, "Löwdin_charge_e": -0.44, "F–Hf": {"length_Å": 2.119, "range_Å": [2.05, 2.19], "ICOHP_eV": -4.07, "ICOBI": 0.41}}, {"atoms": "9 H, bonded to 1 O", "height_over_those_Å": 0.47, "Bader_charge_e": 0.64, "Löwdin_charge_e": 0.44, "H–O": {"length_Å": 0.976, "ICOHP_eV": -9.06, "ICOBI": 0.74}}], "lowest_and_highest_added_atom_over_the_starting_top_Å": [-0.06, 1.42], "mean_distance_to_the_nearest_like_added_atom_Å": {"H": 2.1, "F": 2.79}, "the_surface's_atoms": [{"atoms": "6 Hf, bonded to 1 F of the added atoms", "rise_Å": -0.01, "Bader_charge_e": [2.69, 2.74], "change_of_Löwdin_charge_e": 0.03, "back_bonds_an_atom": {"before": 6.5, "kept": 6.0, "broken": 0.5}, "kept_back_bonds": {"to": "O", "length_Å": [2.153, 2.152], "ICOHP_eV": [-4.36, -4.36], "ICOBI": [0.529, 0.512]}}, {"atoms": "3 Hf, bonded to 2 F of the added atoms", "rise_Å": 0.05, "Bader_charge_e": [2.69, 2.77], "change_of_Löwdin_charge_e": 0.05, "back_bonds_an_atom": {"before": 6.0, "kept": 5.0, "broken": 1.0}, "kept_back_bonds": {"to": "O", "length_Å": [2.171, 2.141], "ICOHP_eV": [-4.33, -4.46], "ICOBI": [0.541, 0.521]}}, {"atoms": "3 O, bonded to 1 H of the added atoms", "rise_Å": 0.11, "Bader_charge_e": [-1.39, -1.33], "change_of_Löwdin_charge_e": 0.08, "back_bonds_an_atom": {"before": 3.0, "kept": 3.0}, "kept_back_bonds": {"to": "Hf", "length_Å": [2.196, 2.268], "ICOHP_eV": [-4.36, -3.21], "ICOBI": [0.577, 0.36]}}, {"atoms": "3 O, bonded to 2 H of the added atoms", "rise_Å": 1.06, "Bader_charge_e": [-1.25, -1.24], "change_of_Löwdin_charge_e": 0.0, "back_bonds_an_atom": {"before": 2.0, "kept": 0.0, "broken": 2.0, "new": {"Hf": 1.0}}}], "broken_back_bonds_in_the_cell": 6}, "levels_eV": {"about": "The edges are the highest filled and lowest empty levels on the mesh, from the vacuum over the top face. The whole slab's are often states of its untreated back. They are a thin slab's, which may be surface states, and aren't the bulk's ionisation energy or electron affinity.", "edges": {"r²SCAN+rVV10": {"before": {"whole_slab": [-6.84, -2.36]}, "after": {"whole_slab": [-7.27, -2.87]}}, "HSE06": {"before": {"whole_slab": [-7.53, -1.91]}, "after": {"whole_slab": [-8.07, -2.52]}}}, "rise_of_the_vacuum_level_over_the_held_atoms'_potential": {"r²SCAN+rVV10": 0.42, "RPBE": 0.44, "rev-vdW-DF2": 0.35, "HSE06": 0.53}}, "other_structures": {"others_that_r²SCAN+rVV10_relaxed_to_within_0.01_to_0.2_eV_a_cell": 0, "some_with_other_sites_or_bonds (which needn't be the next lowest)": [{"r²SCAN+rVV10_energy_above_this_one_eV_a_cell": 1.77, "added_atoms": "6 F bonded to 1 Hf; 6 H bonded to 1 O; 3 F bonded to 1 H and 1 Hf; 3 H bonded to 1 F. Broken bonds of the surface's own: 0."}]}, "structure": {"about": "Relaxed in r²SCAN+rVV10, in Cartesian Å, and without its 63 deepest atoms.", "cell": [[11.87, 0.0, 0.0], [-4.945, 11.033, 0.0], [0.0, 0.0, 28.0]], "added": ["H 4.48 2.18 12.19", "H 5.14 9.54 12.19", "H -1.13 5.86 12.19", "H 0.31 6.40 11.94", "H 5.91 2.72 11.94", "H 6.57 10.08 11.94", "F -0.87 10.91 11.86", "F -1.53 3.56 11.86", "F 4.73 7.24 11.86", "F 7.43 2.09 11.48", "F -3.78 9.44 11.48", "F 1.82 5.76 11.48", "H 9.65 1.56 11.30", "H -1.56 8.92 11.30", "H 4.04 5.24 11.30", "F 1.22 10.02 10.72", "F 0.56 2.66 10.72", "F 6.83 6.34 10.72"], "others": ["O -0.65 6.62 11.84", "O 4.96 2.95 11.84", "O 5.62 10.30 11.84", "O 9.66 1.52 10.33", "O -1.55 8.88 10.33", "O 4.06 5.20 10.33", "O 3.22 1.69 10.17", "O 3.88 9.05 10.17", "O -2.39 5.37 10.17", "Hf -0.60 10.93 9.92", "Hf 5.00 7.26 9.92", "Hf -1.26 3.58 9.92", "Hf 5.14 10.53 9.60", "Hf -1.12 6.85 9.60", "Hf 4.48 3.17 9.60", "O 0.87 7.48 9.55", "O 0.21 0.12 9.55", "O 6.48 3.80 9.55", "O 5.63 1.40 9.54", "O 6.29 8.75 9.54", "O 0.02 5.07 9.54", "Hf 1.95 5.66 9.50", "Hf 7.56 1.98 9.50", "Hf -3.65 9.34 9.50", "Hf 2.11 9.04 9.15", "Hf 1.45 1.68 9.15", "Hf 7.71 5.36 9.15", "O 8.09 0.07 8.85", "O 2.48 3.75 8.85", "O -3.12 7.42 8.85", "O -2.36 10.81 8.68", "O 3.25 7.13 8.68", "O 8.85 3.46 8.68", "O 0.38 9.93 8.34", "O 5.98 6.25 8.34", "O -0.28 2.57 8.34", "O 5.18 10.29 7.59", "O 4.52 2.93 7.59", "O -1.09 6.61 7.59", "O 1.62 5.61 7.24", "O 7.23 1.93 7.24", "O -3.98 9.29 7.24", "O 2.47 9.16 7.08", "O 1.81 1.81 7.08", "O 8.07 5.49 7.08"]}, "run_times": ["r²SCAN+rVV10 relaxation of the starting surface in our DFT code, with other functionals' single points (108 atoms): 774 s on 16 vCPUs (AMD EPYC).", "r²SCAN+rVV10 relaxations of a gas in our DFT code, with other functionals' single points, 3 runs (2 to 5 atoms): 202 to 1,851 s each on 8 vCPUs (AMD EPYC).", "relaxations with the treatment undone, on the learned potential PET-MAD-S (1.6): 40 s on 16 vCPUs (AMD EPYC 9755).", "HSE06 single points in our DFT code, from r²SCAN+rVV10's states, 2 runs (108 to 126 atoms): 64 to 138 s each on one H200.", "basin hopping on the learned potentials PET-MAD-XS and PET-MAD-S (1.6), 4 runs (126 atoms): 3,308 to 4,944 s each on 16 vCPUs (AMD EPYC, Intel Xeon).", "random changes to structures, with no calculation: 10 s on 4 vCPUs (AMD EPYC).", "relaxations with a learned potential, and not DFT, 5 runs (126 atoms): 1 to 31 s each on one shared H100.", "r²SCAN+rVV10 relaxations of a coverage's candidates in our DFT code, with other functionals' single points (126 atoms): 7,840 s on 16 vCPUs (Intel Xeon).", "r²SCAN+rVV10 relaxations of the surfaces that products leave behind, in our DFT code, with other functionals' single points (123 atoms): 1,759 s on 16 vCPUs (AMD EPYC)."]}